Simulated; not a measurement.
{"formula": "BaPb(BO3)2", "space_group": "R-3", "property": "band gap under pressure", "method": {"name": "r²SCAN, from cells of slightly less and more volume with the shape and atoms relaxed, at 0 K", "program": "dft", "known_error": "In our tests of r²SCAN on nine mostly stiff crystals without moments, the gap's dE/d ln V was on average 1.0 eV from the measured one and its dE/dP 7 meV per GPa, though a soft crystal's error per GPa can be many times that."}, "notes": ["The slopes leave out spin–orbit coupling, which can change them.", "The remaining notes are on the crystal's structure and ground state.", "The gap in r²SCAN is typically 20 to 30% too narrow, by our tests."], "structure": {"cell": {"a": 5.111, "c": 18.206}, "sites": [["Ba", "3a", 0, 0, 0], ["Pb", "3b", 0, 0, 0.5], ["B", "6c", 0, 0, 0.2329], ["O", "18f", 0.0438, 0.2883, 0.2369]], "relaxed_in": "r²SCAN", "starting_structure": "a calculated one, made by putting other elements into a structure from the Materials Project or the Crystallography Open Database and relaxing it with the learned potential PET-OMat"}, "values": {"gap_slope_with_pressure_meV_per_GPa": 67.8, "gap_slope_with_log_volume_eV": -6.21, "least_direct_gap_slope_with_log_volume_eV": -5.84, "hydrostatic_bulk_modulus_GPa": 91.6}, "ground_state": {"method": "r²SCAN", "program": "dft", "energy_above_hull_meV_per_atom": 0, "band_gap_eV": 2.51, "band_gap_with_spin_orbit_eV": 2.53, "magnetic_order": "none"}, "notes_on_the_results": {"notes": ["With 2% less and more volume (steps of 0.02 in ln V), and the shape and atoms relaxed, the pressure changes by +1.91 and −1.76 GPa, which is a bulk modulus of 91.6 GPa. Each 1% of volume changes a by 0.17% and c by 0.66%.", "The r²SCAN gap changes by +125 meV when squeezed and by −124 meV when stretched, so dE/d ln V is −6.21 eV and dE/dP is 67.8 meV per GPa.", "The least direct gap changes by +115 meV when squeezed and by −118 meV when stretched, so its dE/d ln V is −5.84 eV and its dE/dP is 63.7 meV per GPa."]}, "run_times": {"this_property": ["r²SCAN relaxation in a fixed cell, 7 runs (10 atoms, 320 k-points): from 8 s (4 steps) to 21 s (2 steps) on 16 vCPUs (Intel Xeon), summing to 99 s.", "r²SCAN single point with band energies, 3 runs (10 atoms, 81 k-points, bands at 52 k-points): 12 s each on 4 vCPUs (Intel Xeon), summing to 36 s.", "Together these used 29 vCPU-minutes."]}}